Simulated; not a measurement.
{"formula": "Mn3GaC", "space_group": "Pm-3m", "property": "magnetic moments under pressure", "method": {"name": "r²SCAN, from cells of slightly less and more volume with the shape and atoms relaxed, at 0 K", "program": "dft", "known_error": "In our tests of r²SCAN on three strongly magnetic metals, the net moment's fall with pressure was within 12% of the measured one in two of them, but three times too small in YFe₂, and in 29 crystals whose d ln m/d ln V was 1 or more, another meta-GGA found no magnetic order in half, and typically differed by a factor of two in the rest."}, "notes": ["r²SCAN can give V, Cr or Mn moments that are too large, or that the real metal lacks, and may then make it far too soft. In one test, on ten metals in which a third or more of the atoms were of those elements and had at least 1 μB, three bulk moduli were 24 to 43% below the measured ones, and the rest within 18%.", "The remaining notes are on the crystal's structure and ground state.", "A non-collinear magnetic order, of which none was calculated, may be lower.", "r²SCAN can give a metal moments that are too large, or that the real one lacks, and can choose the wrong order.", "r²SCAN's large moments on Mn made several metals' volumes over 5% too large in our tests."], "caution": "The crystal's structure or ground state is in some doubt; see the notes after the results.", "values": {"log_moment_slope_with_log_volume": 0.86, "hydrostatic_bulk_modulus_GPa": 115}, "structure": {"cell": {"a": 3.978}, "sites": [["Mn", "3c", 0, 0.5, 0.5], ["Ga", "1a", 0, 0, 0], ["C", "1b", 0.5, 0.5, 0.5]], "relaxed_in": "r²SCAN", "starting_structure": "a measured one from the Crystallography Open Database"}, "ground_state": {"method": "r²SCAN", "program": "dft", "energy_above_hull_meV_per_atom": 0, "magnetic_order": "antiferromagnetic"}, "notes_on_the_results": {"notes": ["With 2% less and more volume (steps of 0.02 in ln V), and the shape and atoms relaxed, in the same magnetic order, the pressure changes by +2.40 and −2.21 GPa, which is a bulk modulus of 115 GPa.", "The integral of the spin density's size, which is 2.17 μB per atom, changes by −1.76% when squeezed and by +1.68% when stretched, so d ln m/d ln V is 0.86.", "The remaining notes are on the crystal's structure and ground state.", "Its volume ends 6% larger than in the measured structure from which it began, which is beyond the usual error.", "In its magnetic order, a distortion strains the crystal by up to 1.9% and shifts atoms by up to 0.03 Å, which is averaged out in the structure that is given."]}, "run_times": {"this_property": ["r²SCAN relaxation in a fixed cell, 5 runs (10 atoms, 720 k-points, spin-polarised): from 25 s (1 step) to 84 s (6 steps) on 16 vCPUs (AMD EPYC), summing to 4.4 min."]}}